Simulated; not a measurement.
{"step": "Mo(CH3C(CH2)(CH3)N)* → Mo* + CH3C(CH2)(CH3)N*", "face": "Mo₅Si₃(110)", "about": "Part of a network of reactions for the thermal atomic layer deposition of Mo5Si3 on itself. The slab was cut from the crystal at rev-vdW-DF2's lattice (a = 9.661, c = 4.905 Å), and is 6.8 Å thick, with its lowest 39% of atoms held and Si outermost. In rev-vdW-DF2 it had the lowest surface energy of 18 endings of 3 low-index faces that aren't polar, each in its smallest cell, at chemical potentials midway between those of the film's equilibria with its two neighbouring solids. In rev-vdW-DF2's tests of this slab with Cl, CO and an adatom, a finer k-mesh than the energies' moved an energy of adsorption by up to 0.01 eV (0.7%), a wider cell (where the site was the same) by 0.010 eV (0.5%), and more held layers by 0.11 eV (5.8%), where the percentages are of those energies' mean size.", "method": "Plane-wave PAW DFT in our DFT code. rev-vdW-DF2 made the structures and vibrations, from starts that learned potentials proposed, and r²SCAN+rVV10, optB88-vdW and RPBE are single points on those structures. optB88-vdW is close kin to rev-vdW-DF2, so their agreement shows little, and RPBE has no dispersion, so it binds large fragments too weakly. A star marks what is adsorbed. Each fragment is alone in its cell on a clean face, where a film that grows is crowded and rough. Energies are electronic, with no zero-point energy unless they say so. The slab is Mo30Si24, with its lowest 21 atoms held, in a cell of 1.01 nm² by 25 Å, with a dipole correction. Its k-mesh is 2×2 shifted for structures and 3×3 for energies, which are extrapolated from a Gaussian smearing of 0.2 eV. Each energy had a search for lower electronic states. rev-vdW-DF2's also tested for a magnet, and the other methods have spin only where it found one. Wavenumbers are with the slab held still, so by the reduced mass the stretch of a bond to one of its atoms is too low, by up to about half where that atom is much the lighter. Reactants and products are each at their lowest found, and apart, from runs that aren't among those timed here. Atoms count as bonded within 1.22 times the sum of their covalent radii plus 0.1 Å, and hollows of different stacking aren't told apart.", "search": "The learned potential PET-MAD began 18 scans and 40 guesses with the bonds half made, and refined the lowest, which it also tried at 24 other places. Another learned potential climbed from 32 copies of the lowest tops. DFT tried 1 of the lowest paths, and a lower one may exist. Moves between sites and conformers are taken to be faster than the step. One calculator jumped between all these structures, which is the likely cause of any warning on its trajectory's energy.", "known_errors": ["Against 15 barriers of small molecules on Ru, Rh, Ir and NiAl, derived from measurements (three are those of functionals that match molecular beams, one of them RPBE), the mean absolute error was 0.41 eV (46% of the mean size) in rev-vdW-DF2, 0.50 (55%) in r²SCAN+rVV10, 0.35 (39%) in optB88-vdW and 0.16 (18%) in RPBE. On average rev-vdW-DF2 put the 7 from the gas 0.56 eV (77%) too low, the 5 splittings on the surface 0.29 eV (31%) too low and the 3 recombinations 0.28 eV (22%) too high. In rev-vdW-DF2, 29 differences between them of over 0.2 eV (0.87 on average) were 58% off, and 86% had the right sign. So rev-vdW-DF2 missed our pass mark (0.2 eV and 25%, with differences under 50% off and 85% right in sign). RPBE met it. Trends between faces are barely tested. No measured case had a halogen, a precursor or a large ligand, or was on Mo or a silicide.", "In all 26 whole reactions that were checked against tabulated enthalpies (of metal halides, carbonyls and RuO₄), all four methods put the way from the gaseous precursor to the film too far uphill, by a mean 1.6 to 1.9 eV a molecule (47% to 57% of the mean size). Their spread doesn't show this error, and how it's shared among the steps is unknown.", "A random 162 steps were searched again on PET-MAD alone, about three times as hard and from another seed. In rev-vdW-DF2 its top was over 0.1 eV lower (about 14% of a typical barrier) in 24, and that much higher in 11. Only 10 of the lower ones were converged saddles that lead to the products, and those were at most 0.5 eV lower.", "As a test of the program alone, VASP made r²SCAN+rVV10 single points on the same structures for 1099 steps of smaller fragments without spin. Its barriers differed from our DFT code's by a mean 0.004 eV (0.6% of their mean size), and by at most 0.03."], "outcome": "The top is a saddle that was converged on DFT's forces, with a negative curvature along its mode. DFT relaxations from its two sides gave the structures before and after it. Those could stop at 0.05 eV/Å, so either may be a shelf and no true minimum.", "top_above_the_reactants_eV": {"rev-vdW-DF2": 0.94, "r²SCAN+rVV10": 0.96, "optB88-vdW": 0.92, "RPBE": 0.96, "range": "0.04 eV, 4% of their mean size (0.04 eV without RPBE)"}, "reaction_energy_eV": {"rev-vdW-DF2": 0.39, "r²SCAN+rVV10": 0.36, "optB88-vdW": 0.4, "RPBE": 0.44, "range": "0.08 eV, 20% of their mean size (0.04 eV without RPBE)", "signs": "agree"}, "rates": {"about": "By transition-state theory, at kT/h over the highest in free energy of the top and the two sides, with no tunnelling, diffusion or count of equivalent paths. Where two fragments meet, a constant is per site, and is to be multiplied by both coverages. The adsorbate's atoms vibrate harmonically on a rigid slab, with imaginary modes and those under 50 cm⁻¹ raised to that, which understates the entropy of what is loosely bound.", "°C": [200, 300, 400], "forward": {"rev-vdW-DF2_zero_point_change_to_the_top_eV": 0.02, "rev-vdW-DF2_prefactor_over_the_top_at_300_°C_per_s": "1.6e+12", "log10_rate_constant_per_s": {"rev-vdW-DF2": [2.1, 3.8, 5.1], "r²SCAN+rVV10": [1.8, 3.6, 4.9], "optB88-vdW": [2.3, 4.0, 5.2], "RPBE": [1.9, 3.7, 4.9], "range": [0.5, 0.4, 0.3], "range_without_RPBE": [0.5, 0.4, 0.3]}}, "backward": {"rev-vdW-DF2_zero_point_change_to_the_top_eV": -0.04, "rev-vdW-DF2_prefactor_over_the_top_at_300_°C_per_s": "8.6e+12", "log10_rate_constant_per_s": {"rev-vdW-DF2": [7.5, 8.4, 9.1], "r²SCAN+rVV10": [7.0, 8.1, 8.8], "optB88-vdW": [7.8, 8.7, 9.3], "RPBE": [7.8, 8.8, 9.4], "range": [0.8, 0.7, 0.6], "range_without_RPBE": [0.8, 0.6, 0.5]}}}, "in_rev-vdW-DF2": {"apart": {"Mo(CH3C(CH2)(CH3)N)*": "Mo to 3 Mo and 3 Si; N to 2 Mo", "Mo*": "Mo to 3 Mo and 3 Si", "CH3C(CH2)(CH3)N*": "C to 1 Si; N to 2 Mo and 1 Si"}, "along_the_path": {"before": {"eV_against_the_top_on_the_structures_mesh": -0.44, "parting_Mo1–N14_Å": 2.08, "bonded": "Mo to 3 Mo and 3 Si; C to 1 Si; N to 2 Mo"}, "top": {"eV_against_the_top_on_the_structures_mesh": 0.0, "parting_Mo1–N14_Å": 2.88, "bonded": "Mo to 3 Mo and 3 Si; C to 1 Si; N to 2 Mo"}, "after": {"eV_against_the_top_on_the_structures_mesh": -0.46, "parting_Mo1–N14_Å": 3.86, "bonded": "Mo to 3 Mo and 3 Si; C to 1 Si; N to 2 Mo and 1 Si"}}, "at_the_top": {"bonds_to_the_slab_Å": {"Mo1–Si(s)": [2.37, 2.44, 2.5], "Mo1–Mo(s)": [2.58, 2.94, 3.29], "C2–Si(s)": [1.98], "N14–Mo(s)": [1.94, 2.1]}, "own_bonds_Å": {"C2–C5": 1.58, "C5–C6": 1.54, "C5–C10": 1.54, "C5–N14": 1.48}, "bader_charge_e": -1.2, "bader_charges_e": {"Mo1": 0.15, "C2": -0.58, "C5": 0.35, "C6": 0.02, "C10": 0.02, "N14": -1.12}, "work_function_eV": {"clean": 4.92, "with_it": 3.97}, "d_band_centre_of_the_bonded_atoms_when_clean_eV": -0.34, "largest_move_of_a_slab_atom_Å": 0.3, "wavenumbers_cm-1": "38i 70 103 125 157 187 200 253 277 289 338 364 430 466 589 599 663 765 883 900 928 973 1043 1076 1135 1155 1203 1322 1352 1380 1401 1420 1430 1438 2786 2922 2926 2954 2974 2997 3003 3007", "structure_Å": "Mo1 0.00 0.00 0.72; C2 0.04 -4.96 1.89; H3 0.92 -5.59 2.12; H4 -0.69 -5.13 2.70; C5 0.50 -3.44 1.92; C6 1.89 -3.34 2.56; H7 2.22 -2.29 2.61; H8 2.63 -3.91 1.98; H9 1.87 -3.76 3.59; C10 -0.50 -2.61 2.74; H11 -0.57 -2.96 3.78; H12 -0.16 -1.55 2.78; H13 -1.50 -2.64 2.28; N14 0.54 -2.83 0.57; Mo(s) 0.49 0.94 -2.03; Si(s) -1.39 -0.75 -1.05; Mo(s) 1.48 -1.50 -0.76; Mo(s) -2.10 1.88 -0.99; Si(s) 2.16 0.93 0.11; Si(s) 0.25 2.41 0.09; Si(s) -0.68 -5.70 0.21; Mo(s) -0.39 -3.43 -1.02"}}, "run_times": ["a search for a fragment's poses with the learned potential PET-MAD (68 atoms): 504 s on 16 vCPUs (Intel Xeon).", "a search for a step's saddles with the learned potential PET-MAD (68 atoms): 826 s on 16 vCPUs (AMD EPYC).", "rev-vdW-DF2 search for a saddle and its ends in our DFT code, with the learned potential PET-MAD choosing the steps (68 atoms): 866 s on 16 vCPUs (Intel Xeon).", "rev-vdW-DF2 relaxation of a slab in our DFT code (54 atoms): 20 s on 16 vCPUs (AMD EPYC).", "rev-vdW-DF2 single point on a slab in our DFT code, with a search for lower electronic states, 3 runs (54 to 68 atoms): 17 to 329 s each on 16 vCPUs (AMD EPYC, Intel Xeon).", "r²SCAN+rVV10 single point on a slab in our DFT code, with a search for lower electronic states, 2 runs (54 to 68 atoms): 51 to 358 s each on 16 vCPUs (AMD EPYC, Intel Xeon).", "optB88-vdW single point on a slab in our DFT code, with a search for lower electronic states, 2 runs (54 to 68 atoms): 41 to 180 s each on 16 vCPUs (Intel Xeon).", "RPBE single point on a slab in our DFT code, with a search for lower electronic states, 2 runs (54 to 68 atoms): 33 to 41 s each on 16 vCPUs (AMD EPYC, Intel Xeon).", "searches for saddles and their ends with a learned potential, and not DFT (68 atoms): 41 s on one shared H100.", "rev-vdW-DF2 force constants of an adsorbate by finite differences in our DFT code, 3 runs (68 atoms): 243 to 468 s each on 16 vCPUs (AMD EPYC, Intel Xeon)."]}